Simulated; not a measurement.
{"formula": "Pd2RhSi", "space_group": "Fmmm", "property": "plasma frequency and Fermi velocity", "method": {"name": "r²SCAN", "program": "The DFT code and BoltzTraP2 26.3.1", "known_error": "In our tests on 28 metals, its plasma frequencies missed the measured ones by 13% in the median and were mostly too high, most of all in the magnets Fe and FeSn, at 1.7 and 2.6 times the measured."}, "notes": ["BoltzTraP2 interpolated the bands from 729 irreducible k-points. The sums over the Fermi surface are at 300 K, without spin–orbit coupling. The plasma frequency is Drude's, unscreened. All electrons are taken to have one mean free path λ, which isn't calculated. Correlations that make electrons heavier are left out."], "structure": {"cell": {"a": 7.486, "b": 7.682, "c": 7.789}, "sites": [["Pd", "8f", 0.25, 0.25, 0.25], ["Pd", "8h", 0, 0.1818, 0], ["Rh", "8g", 0.3178, 0, 0], ["Si", "8i", 0, 0, 0.2543]], "relaxed_in": "r²SCAN", "starting_structure": "a calculated one from the Alexandria database"}, "values": {"plasma_frequency_eV": 3.72, "rms_fermi_velocity_1e5_m_per_s": 3.59, "resistivity_times_mean_free_path_1e-16_ohm_m2": 13.8, "lowest_plasma_frequency_eV": 3.55, "highest_plasma_frequency_eV": 3.84, "resistivity_times_mean_free_path_along_best_axis_1e-16_ohm_m2": 12.3, "resistivity_times_mean_free_path_along_worst_axis_1e-16_ohm_m2": 17.7}, "ground_state": {"method": "r²SCAN", "program": "dft", "energy_above_hull_meV_per_atom": 102, "magnetic_order": "none"}, "notes_on_the_results": {"notes": ["The plasma frequency is 3.84 eV along b, 3.77 along a and 3.55 along c, with a root mean square of 3.72. On their own k-mesh, these sums have 0.57 states per eV and atom at the Fermi level.", "The resistivity times λ is 12.3 × 10⁻¹⁶ Ω m² along b, 12.7 along a and 17.7 along c, with a harmonic mean of 13.8."]}, "run_times": {"this_property": ["r²SCAN single point with band energies (8 atoms, 384 k-points, bands at 125 k-points): 30 s on 4 vCPUs (Intel Xeon).", "r²SCAN single point with band energies, 4 runs (8 atoms, 384 k-points): from 11 s (bands at 280 k-points) to 20 s (bands at 320 k-points) on 16 vCPUs (Intel Xeon), summing to 57 s.", "BoltzTraP2, band interpolation and Boltzmann transport, 3 runs (8 atoms, 4 bands): from 5 s (125 irreducible k-points) to 7 s (729 irreducible k-points) on 4 vCPUs (AMD EPYC), summing to 18 s.", "Together these used 18 vCPU-minutes."]}}